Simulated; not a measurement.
{"formula": "C14H18N4O2S2Si", "space_group": "C2", "property": "band gap", "method": {"name": "HSE06, without phonons or spin–orbit coupling, but for the values that name the coupling", "program": "dft", "known_error": ""}, "notes": ["Coordinates of k are in the reciprocal axes of the conventional cell."], "values": {"band_gap_eV": 3.5, "gap_type": "indirect, but nearly direct", "valence_top_at": "zone-boundary point k = (1, 0, −0.5)", "conduction_bottom_at": "zone-boundary point k = (0.5, 0.5, −0.5)", "least_direct_gap_eV": 3.52, "least_direct_gap_at": "zone-boundary point k = (0.5, 0.5, −0.5)", "band_gap_with_spin_orbit_eV": 3.5}, "structure": {"cell": {"a": 13.348, "b": 8.528, "c": 8.763, "beta": 122.83}, "sites": [["N", "4c", 0.0573, 0, 0.9216], ["N", "4c", 0.1398, 0.8386, 0.2256], ["H", "4c", 0.0324, 0.4769, 0.6855], ["H", "4c", 0.0477, 0.2485, 0.905], ["H", "4c", 0.0489, 0.2031, 0.6667], ["H", "4c", 0.1318, 0.8309, 0.654], ["H", "4c", 0.1353, 0.1694, 0.127], ["H", "4c", 0.1526, 0.5582, 0.679], ["H", "4c", 0.155, 0.0884, 0.6531], ["H", "4c", 0.1767, 0.4758, 0.8838], ["H", "4c", 0.1973, 0.1914, 0.8539], ["Si", "2a", 0, 0.8374, 0], ["C", "4c", 0.054, 0.1532, 0.9924], ["C", "4c", 0.0899, 0.697, 0.8149], ["C", "4c", 0.0924, 0.9845, 0.8081], ["C", "4c", 0.103, 0.8356, 0.7478], ["C", "4c", 0.1154, 0.5438, 0.7622], ["C", "4c", 0.1253, 0.1244, 0.7414], ["C", "4c", 0.2135, 0.8535, 0.381], ["O", "4c", 0.0576, 0.6881, 0.9307], ["S", "4c", 0.1843, 0.3763, 0.4093]], "relaxed_in": "r²SCAN+rVV10", "starting_structure": "a measured one from the Crystallography Open Database"}, "ground_state": {"method": "r²SCAN+rVV10", "program": "dft", "energy_above_hull_meV_per_atom": 208, "band_gap_eV": 2.73, "magnetic_order": "none"}, "notes_on_the_results": {"notes": ["Spin–orbit coupling doesn't change the gap in r²SCAN on this structure, and so is taken not to change HSE06's."]}, "run_times": {"this_property": ["HSE06 single point with band energies (41 atoms, 3×3×3 k-mesh, bands at 5 k-points): 42 s on 16 vCPUs (AMD EPYC).", "r²SCAN single point (41 atoms, 24 k-points): 13 s on 4 vCPUs (AMD EPYC).", "r²SCAN single point (41 atoms, 100 k-points): 11 s on 16 vCPUs (AMD EPYC).", "r²SCAN single point with band energies, 2 runs (41 atoms, 24 k-points): 19 s (bands at 49 k-points) and 22 s (bands at 78 k-points) on 16 vCPUs.", "r²SCAN+SOC single point with band energies (41 atoms, 24 k-points, with a search for the band edges over many further k-points): 2.1 min on 16 vCPUs (AMD EPYC).", "Together these used 60 vCPU-minutes.", "Of these, the runs added for a study of the band edges with spin–orbit coupling (methods run: r²SCAN, r²SCAN+SOC) used 48 vCPU-minutes.", "A calculation may also rest on runs that weren't added for it."]}}